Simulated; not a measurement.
{"formula": "HgO", "space_group": "P3_221", "property": "relaxed structure and formation energy", "method": {"name": "r²SCAN+rVV10", "program": "dft", "known_error": "On crystals of molecules or chains in our tests, it missed measured formation enthalpies by 0.07 eV per atom and volumes by 3% on average."}, "notes": ["A learned potential took the relaxation's first steps, and DFT finished it. No distortion of lower symmetry was looked for, except any that an order of spins or orbitals brings, so the crystal may be unstable against one.", "The values with spin–orbit coupling rest on a further run, with no atom moved. All the others leave it out.", "The hull is built from a list of measured and predicted phases of these elements, in the same method. Most of those were relaxed by a learned potential and then loosely by DFT, which in a few left the potential's cell as it was.", "The formation energy is relative to solid Hg and O₂ molecules.", "The gap in r²SCAN+rVV10 is typically 20 to 30% too narrow, by our tests."], "values": {"formation_energy_eV_per_atom": -0.445, "energy_above_hull_meV_per_atom": 0, "cohesive_energy_eV_per_atom": 2.24, "band_gap_eV": 1.57, "gap_is_direct": false, "least_direct_gap_eV": 1.72, "density_g_per_cm3": 11.21, "volume_Å3_per_atom": 16.04, "magnetic_order": "none", "formation_energy_with_spin_orbit_eV_per_atom": -0.445, "band_gap_with_spin_orbit_eV": 1.55, "least_direct_gap_with_spin_orbit_eV": 1.73, "dimensions_of_bonding": 1, "is_polar": false, "nearest_neighbours_Å": {"Hg–O": 2.04}, "neighbours": {"Hg": "6 O (2 at 2.04, 2 at 2.81 and 2 at 2.86 Å, the nearest two 178° apart)", "O": "6 Hg (2 at 2.04, 2 at 2.81 and 2 at 2.86 Å, the nearest two 107° apart)"}, "shortest_distances_of_other_pairs_Å": {"Hg–Hg": 3.27}, "lowest_mixture_of_other_formulas": [{"formula": "O2", "space_group": "P4_2/mnm", "share_of_atoms": 0.5, "formation_energy_eV_per_atom": -0.069, "structure_is_from": "the Materials Project"}, {"formula": "Hg", "share_of_atoms": 0.5}], "energy_above_that_mixture_meV_per_atom": -410}, "measured": ["Measured on HgO (montroydite, Pnma): band gap 1.9 eV.", "Measured on HgO (Pnma): band gap 2.19 eV (photoconductivity).", "Measured on HgO (Pnma): band gap 1.9 eV (powder).", "Measured on HgO (Pnma): cohesive energy 401.32 kJ/mol (enthalpy of atomisation at 298 K).", "Measured on HgO (Pnma): cohesive energy 401.32 kJ/mol (enthalpy of atomisation at 298.15 K).", "Measured on HgO (Pnma): cohesive energy 2.0797 eV per atom (enthalpy of atomisation at 298.15 K).", "Measured: density 11.14 g/cm³ (trigonal).", "Measured: formation enthalpy -90.5 kJ/mol, or -0.469 eV/atom (yellow, hexagonal).", "Measured: formation enthalpy -21.4 kcal/mol (hexagonal, 298 K).", "Measured: formation enthalpy -90.5 kJ/mol (yellow, hexagonal).", "Measured on HgO (Imm2): volume 16.13 Å³/atom (diffraction)."], "structure": {"cell": {"a": 3.567, "c": 8.732}, "sites": [["Hg", "3a", 0.2426, 0, "2/3"], ["O", "3b", 0.537, 0, "1/6"]], "relaxed_in": "r²SCAN+rVV10", "before_relaxation": {"source": "a calculated one from the Materials Project", "space_group": "P3_221", "cell": {"a": 3.747, "c": 8.899}, "sites": [["Hg", "3a", 0.2347, 0, "2/3"], ["O", "3b", 0.5551, 0, "1/6"]]}}, "notes_on_the_results": {"notes": ["The strongest bonds, judged by their lengths, form chains, and the shortest contact between those is Hg–O at 2.81 Å.", "Another structure of this formula, a measured one (COD 9012530) in space group Pnma, lies 4 meV per atom below the crystal, which counts as a tie, and has nearly the same volume.", "The relaxed crystal is itself among the listed phases, one from the Materials Project, and the Materials Project or the COD lists a sample in its space group.", "No moments survive from a start with parallel spins.", "The band gap is indirect, from a point near k = (0.2, 0, 0.4) to Γ. The least direct gap lies at a point near k = (0, 0, 0.1). Here k is in the reciprocal axes of the conventional cell."]}, "run_times": {"relaxation_and_ground_state": ["r²SCAN+rVV10 single point, 2 runs (6 atoms): 3 s (72 k-points) and 19 s (144 k-points, spin-polarised) on 4 vCPUs (AMD EPYC).", "r²SCAN+rVV10 relaxation (6 atoms, 144 k-points, 9 steps): 40 s on 4 vCPUs (AMD EPYC).", "r²SCAN+rVV10 relaxation (6 atoms, 540 k-points, 3 steps): 16 s on 16 vCPUs (AMD EPYC).", "r²SCAN+rVV10 single point with band energies, 3 runs (6 atoms, 144 k-points): from 5 s (bands at 21 k-points) to 9 s (bands at 70 k-points) on 4 vCPUs (AMD EPYC), summing to 19 s.", "r²SCAN+rVV10+SOC single point with band energies (6 atoms, 72 k-points, bands at 12 k-points): 44 s on 4 vCPUs (Intel Xeon).", "Together these used 13 vCPU-minutes."]}}